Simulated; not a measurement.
{"formula": "Sr2CaMoO6", "space_group": "Fm-3m", "property": "effective masses", "method": {"name": "r²SCAN without spin–orbit coupling or phonons, as the bare bands' conductivity masses, averaged over each edge's carriers at 300 K", "program": "The DFT code and BoltzTraP2 26.3.1", "known_error": "In our tests against HSE06 with spin–orbit coupling, r²SCAN's mean masses were 8% off for the electrons of 12 semiconductors and 13% off for the holes of nine, which were mostly too light."}, "notes": ["The distance to the next band is the least at one k-point, among the states within 0.1 eV of the edge.", "The remaining notes are on the crystal's structure and ground state.", "A real form can lie above another if it is made at high pressure or temperature. DFT can also misrank two forms, as r²SCAN puts rutile above anatase, and hcp Co above bcc.", "The gap in r²SCAN is typically 20 to 30% too narrow, by our tests."], "structure": {"cell": {"a": 8.247}, "sites": [["Sr", "8c", 0.25, 0.25, 0.25], ["Ca", "4a", 0, 0, 0], ["Mo", "4b", 0.5, 0.5, 0.5], ["O", "24e", 0.2689, 0, 0]], "relaxed_in": "r²SCAN", "starting_structure": "a calculated one from the Materials Project"}, "values": {"electron_mass_mₑ": 0.96, "electron_density_of_states_mass_mₑ": 2.8, "effective_density_of_conduction_states_at_300_K_per_cm3": 1.2e+20, "conduction_bottom_at": "X", "distance_to_the_next_conduction_band_eV": 0.62, "hole_mass_mₑ": 2.3, "hole_density_of_states_mass_mₑ": 6.6, "effective_density_of_valence_states_at_300_K_per_cm3": 4.3e+20, "valence_top_at": "Γ", "distance_to_the_next_valence_band_eV": 0.0}, "ground_state": {"method": "r²SCAN", "program": "dft", "energy_above_hull_meV_per_atom": 68, "magnetic_order": "none"}, "notes_on_the_results": {"notes": ["Three bands meet at the valence top.", "The remaining notes are on the crystal's structure and ground state.", "The crystal lies 68 meV per atom above another structure of this formula, a measured one (COD 1536764) in space group P2_1/c."]}, "run_times": {"this_property": ["r²SCAN single point with band energies, 4 runs (10 atoms, 4×4×4 k-mesh): from 6 s (bands at 1 k-point) to 21 s (bands at 167 k-points) on 4 vCPUs (AMD EPYC), summing to 51 s.", "r²SCAN single point with band energies, 2 runs (10 atoms, 4×4×4 k-mesh, bands at 320 k-points): 9 to 14 s each on 16 vCPUs (AMD EPYC).", "BoltzTraP2, band interpolation and Boltzmann transport (10 atoms, 9 bands, 271 irreducible k-points): 7 s on 4 vCPUs (AMD EPYC).", "Together these used 10 vCPU-minutes."]}}